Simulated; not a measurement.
{"material": "amorphous Nb₅₀Ta₅₀ oxide", "nominal_atomic_percent": {"Nb": 14.29, "O": 71.43, "Ta": 14.29}, "how_its_cells_were_made": "The learned potential PET-MAD-S 1.6 cooled 6 melts of about 98 atoms (starting temperature 4000 to 4400 K) at 89 to 98 K/ps, with its pressure corrected to DFT's, to 45% of their starting temperature, and then to 300 K in a few ps. VASP, in r²SCAN+rVV10 without spin, then relaxed each glass's atoms and volume at 0 K. Springs kept the hot anions from pairing. So fast a quench leaves more disorder than a real glass has, and the composition may really crystallise or unmix.", "cells": 6, "density": {"method": "The volume that VASP's r²SCAN+rVV10 gave after the learned potential's quench.", "known_error": "It was 4% from the measured density (root mean square) in 45 oxide glasses and dense films.", "g_per_cm3": 5.82}, "thermal_conductivity": {"method": "Calculated by the harmonic theory of Allen and Feldman, in r²SCAN+rVV10 without spin, by our plane-wave PAW DFT code. That relaxed each cell's atoms again at its volume, to 0.003 eV/Å, and found its force constants by perturbation theory, at 500 eV and Γ. They were interpolated to 4×4×4 wavevectors, with the long-ranged forces of the Born charges. A mode's diffusivity sums its couplings to the others by the heat flux, and we gave that sum's delta function a Gaussian's standard deviation of 1.1 meV, which is four spacings of the lower half of the modes. The modes have Bose–Einstein statistics, and the structure is frozen at every temperature. Anharmonicity, the long free paths of sound waves, any electrons' heat and a film's interfaces are left out.", "known_error": "It usually reads low, and it failed its check on films. For about 55 bulk oxide glasses at room temperature, it gave a median 0.8 of the measured value, and 0.65 to 1.1 for eight in ten. About a quarter of those were measured as diffusivities, which we multiplied by our own heat capacities. For 19 oxide and nitride films the median was 0.8 too, but that range was 0.5 to 1.6, and it predicted the changes between one laboratory's films no better than assuming none. In–Zn and In–Ga–Zn oxides read 0.45 to 0.75, and no oxide of Hf or Zr could be checked. Other temperatures are nearly unchecked, and the cold values can be much lower still, as Si₃N₄'s was at 100 K.", "numerical_tests": "In tests on three to fourteen oxide cells each, other k-points, a higher cutoff or HSE06 moved the value at 300 K by under 2%. Twice the atoms moved Al₂O₃'s by 2%, and SiO₂'s by −1 ± 8%. VASP's force constants, with our own sum, agreed within 3% in two cells.", "at_300_k_w_per_m_k": 0.703, "its_standard_error_over_the_cells": 0.02, "by_cell_at_300_k_w_per_m_k": {"1": 0.744, "2": 0.776, "3": 0.684, "4": 0.704, "5": 0.629, "6": 0.677}, "thermal_diffusivity_at_300_k_mm2_per_s": 0.331, "by_temperature_w_per_m_k": {"100 K": 0.368, "150 K": 0.499, "200 K": 0.59, "250 K": 0.655, "300 K": 0.703, "400 K": 0.765, "500 K": 0.801, "600 K": 0.823}}, "minimum_thermal_conductivity": {"method": "Cahill and Pohl's formula, for comparison, with the speeds of sound from Voigt's averages of VASP's r²SCAN+rVV10 elastic constants. For those a learned potential proposed how the ions follow a strain.", "known_error": "For about 75 oxides and nitrides, the value at 300 K was a median 1.0 times the measured one, and 0.7 to 1.6 for eight in ten. Such cells' Young's moduli average about a fifth under the measured ones, so the speeds are probably a tenth low.", "longitudinal_and_transverse_speeds_km_per_s": [4.24, 2.38], "at_300_k_w_per_m_k": 0.78, "at_high_temperature_w_per_m_k": 0.84}, "thermodynamics": {"method": "Our harmonic sums over the same r²SCAN+rVV10 modes of our DFT code, at constant volume.", "known_error": "They weren't checked against measurements. They leave out anharmonicity, expansion, the glass transition and the configurational entropy.", "heat_capacity_j_per_g_k": {"100 K": 0.154, "150 K": 0.229, "200 K": 0.288, "250 K": 0.331, "300 K": 0.364, "400 K": 0.408, "500 K": 0.434, "600 K": 0.45}, "vibrational_entropy_at_300_k_j_per_k_and_mole_of_atoms": 19.9, "zero_point_energy_mev_per_atom": 71.8}, "vibrations": {"method": "Our sums over the same harmonic r²SCAN+rVV10 modes and Allen–Feldman diffusivities of our DFT code, with the cells pooled. A participation ratio is 1 where all atoms share a mode's energy equally.", "known_error": "They weren't checked against measurements. In four cells of various glasses, VASP's wavenumbers agreed within about 5 cm⁻¹ (root mean square). So small a cell describes the lowest band poorly, and overstates a localised mode's participation ratio.", "columns": ["per cent of the modes", "their mean diffusivity in mm²/s", "per cent of the conductivity at 300 K", "their mean participation ratio at Γ", "per cent of the infrared intensity at Γ, by the Born charges of every cell"], "by_wavenumber_per_cm": {"0 to 100": [10.0, 0.549, 22.3, 0.26, 0.9], "100 to 200": [17.3, 0.38, 25.7, 0.4, 5.6], "200 to 300": [17.4, 0.343, 21.7, 0.43, 12.8], "300 to 400": [14.2, 0.268, 12.4, 0.38, 12.8], "400 to 500": [11.9, 0.198, 6.7, 0.27, 12.7], "500 to 600": [8.0, 0.198, 3.7, 0.2, 19.3], "600 to 700": [9.2, 0.233, 4.1, 0.23, 24.8], "700 to 800": [3.3, 0.162, 0.9, 0.16, 6.4], "800 to 900": [4.2, 0.349, 1.7, 0.23, 2.8], "900 to 1000": [4.1, 0.197, 0.8, 0.16, 1.8], "1000 to 1100": [0.4, 0.032, 0.0, 0.07, 0.1]}}, "dielectric_response": {"method": "Perturbation theory in r²SCAN+rVV10 by our DFT code, on a shifted 2×2×2 mesh, with the ions' part from the harmonic modes at Γ. One soft mode can dominate that part in a cell, so these are medians over every cell.", "known_error": "These weren't themselves checked against measurements. In 356 oxide cells both constants were a median 2% above those of a method in VASP, whose static constant erred by about 25% against measured oxides. That one was 1.6 to 1.8 times too high for five of nine films with much La or Zr, and only 0.4 to 0.6 of the four highest measured constants, those of Nb₂O₅, SrTa₂O₆, LaLuO₃ and a bismuth borate.", "electronic_dielectric_constant": 4.47, "static_dielectric_constant": 24.4, "mean_born_charges_e": {"Nb": 6.25, "O": -2.54, "Ta": 6.43}}, "run_times": ["r²SCAN+rVV10 relaxation, perturbation theory with a field and Allen–Feldman sums in our DFT code, 6 runs (98 atoms): 538 to 640 s each on 16 vCPUs (AMD EPYC)."]}